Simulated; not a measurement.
{"material": "amorphous SiO₂/largely crystalline HfO₂ with an oxide layer of 75% U and 25% B", "family": "dipole layers between amorphous silica and largely crystalline hafnia", "design": {"dopant": "U", "codopant": "B", "share": 25}, "added_cations_1e14_per_cm2": {"B": 1.81, "U": 5.44}, "method": "Learned potentials made this structure. NEP89 quenched the two films, and PET-MAD relaxed them, and then, with every mass set to 25 u, melted the middle of the stack at 5000 K, held it at 3200 K for 4.5 ps, cooled it to 1400 K in 9 ps and then to 100 K, and relaxed it. r²SCAN at 500 eV (PAW, Γ point, dipole correction) then relaxed it for up to 12 steps, towards 0.12 eV/Å. Atoms tagged 0 stayed where the potentials put them, and those tagged 2 moved as one body. The undoped stacks' and crystalline oxides' values were calculated beforehand in the DFT code, with the same PAW files. A threshold shift is the vacuum step of a blank, which is the same stack with a layer of HfO₂, less this stack's.", "check_against_measurements": "This method missed its check: for six elements, differences between mean shifts were 0.32 V off, where 0.25 was allowed and predicting no change gives 0.44. That supports a large change's direction, and not its size. The other quantities are unchecked. No measured shift was compared for B. No measured shift was compared for U.", "limits": "There is no silicon channel, gate metal or fixed charge, and the layer was put at the interface by hand. The potentials have no explicit long-range electrostatics. PET-MAD's energies favour large dipoles more than r²SCAN's do, so it probably exaggerates differences between layers. The slab's free faces can set its gap. The melt's height is fixed by an assumed volume for each oxide, which the added thickness mostly repeats.", "note": "This is one small glass. Its step scatters from glass to glass by 0.6 to 1.2 V, depending on the layer, so only the mean of many is a prediction. A state's shares are as the DFT code divides it among the atoms, and another division would give other shares.", "zero_of_the_shifts": "The blank only adds HfO₂ to HfO₂, which should shift nothing, yet its vacuum step lies 0.26 ± 0.05 V from that of the stack with no layer, for an unknown cause. So the zero of these shifts is unsure by about that much, and those from the blank were mostly more negative than the measured ones.", "threshold_shift_of_all_cells_V": {"mean": -0.336, "standard_error": 0.064, "cells": 117, "mean_from_the_stack_with_no_layer": -0.076}, "r2SCAN": {"vacuum_step_hafnia_less_silica_eV": -0.841, "slab_gap_eV": 1.262, "highest_filled_state_shares": {"O": 0.95, "Si": 0.0, "Hf": 0.05, "B": 0.0, "U": 0.0}, "lowest_empty_state_shares": {"O": 0.12, "Si": 0.0, "Hf": 0.0, "B": 0.0, "U": 0.88}, "threshold_shift_V": -0.621, "largest_force_left_eV_per_angstrom": 0.115, "dopants": {"B": {"effective_coordination_number": 2.97, "oxygen_bond_angstrom": 1.368, "share_of_its_oxygens_on_Si": 0.33, "share_of_its_oxygens_on_Hf": 0.67}, "U": {"effective_coordination_number": 4.9, "oxygen_bond_angstrom": 2.046, "share_of_its_oxygens_on_Si": 0.1, "share_of_its_oxygens_on_Hf": 0.73}}, "Si_O_Si_bridges": 44, "oxygens_on_one_Si": 8, "O_O_bonds": 0}, "structure_from_the_learned_potentials": {"cell_angstrom": [10.5, 10.5, 30.0], "elements": "O Si O O O O O O O O O O O Si Si Si O O Si Si O O O O Si Si O Si Si O Si O Si O O O O Si O Si Si O O O Si O O O O O Si O O O O O O O Si O Si O Si O O Si Si Si Si O O O Hf O O Hf Hf O O O O O O O O O O O O Hf O O O Hf O Hf O O O O O O Hf O Hf O O Hf Hf Hf O O Hf O O O Hf Hf O O O O Hf O Hf Hf O Hf O Hf O Hf O O Hf Hf O O O Hf O O O Hf O O B U O O O O U O O O O O O U O U U O O B O O O O U O O", "tags": "01100111000100001100110111110001100100111000001010010110000111100011001111121122222111212221111211212221112211212222112211212122112221122211121211111111111111111111111111111", "positions_angstrom": [[9.02, 7.674, 6.016], [10.101, 8.187, 10.992], [3.329, 7.331, 10.471], [6.569, 7.898, 8.626], [5.704, 0.952, 7.668], [2.359, 8.469, 12.453], [7.474, 5.881, 12.629], [2.468, 1.953, 9.398], [7.184, 9.766, 6.079], [5.627, 4.313, 5.45], [6.888, 3.154, 7.335], [3.877, 8.35, 14.952], [9.786, 10.264, 5.976], [10.114, 6.482, 6.355], [3.222, 9.884, 6.297], [6.782, 3.162, 5.707], [10.283, 8.23, 12.612], [1.1, 7.602, 14.687], [4.653, 4.762, 6.716], [9.652, 3.538, 5.991], [5.776, 6.081, 10.389], [0.715, 7.153, 10.411], [3.261, 10.345, 7.849], [5.73, 2.718, 9.729], [4.86, 0.132, 12.686], [2.09, 6.497, 9.807], [2.342, 9.859, 10.157], [1.133, 8.637, 13.464], [9.175, 4.836, 8.613], [6.327, 1.685, 5.216], [5.993, 0.391, 6.144], [9.145, 1.746, 10.633], [3.188, 8.815, 11.125], [0.166, 2.249, 5.85], [3.303, 5.57, 6.292], [0.976, 2.947, 11.283], [5.41, 5.811, 7.682], [2.508, 6.942, 6.709], [7.527, 10.084, 10.228], [5.182, 2.83, 11.254], [7.816, 8.741, 9.347], [2.224, 7.022, 8.301], [3.272, 8.268, 6.216], [9.987, 6.098, 7.947], [8.67, 9.215, 6.507], [1.891, 0.118, 5.675], [8.652, 7.728, 10.357], [4.352, 3.371, 7.553], [5.514, 1.452, 12.003], [10.084, 5.055, 5.544], [0.534, 0.724, 6.379], [9.694, 4.302, 10.031], [1.067, 7.062, 5.997], [4.622, 9.471, 11.547], [5.782, 10.228, 13.98], [8.748, 9.251, 8.129], [8.274, 3.358, 5.135], [9.363, 3.619, 7.574], [5.638, 2.512, 8.141], [3.63, 3.247, 11.299], [8.791, 0.227, 11.097], [7.55, 2.738, 14.788], [9.867, 3.12, 11.128], [4.597, 10.316, 5.576], [0.81, 0.624, 8.008], [6.348, 6.304, 8.882], [2.29, 3.256, 10.392], [5.963, 5.714, 11.942], [2.168, 0.381, 8.898], [7.698, 5.417, 8.877], [4.95, 6.451, 12.925], [2.178, 4.848, 9.87], [1.922, 10.037, 20.63], [7.141, 9.039, 21.284], [3.745, 3.142, 18.449], [1.924, 0.749, 24.432], [4.944, 2.626, 20.067], [1.998, 1.132, 19.248], [3.673, 7.148, 24.864], [3.673, 9.955, 24.805], [7.172, 9.957, 24.812], [7.175, 1.898, 24.863], [3.674, 4.706, 24.81], [3.973, 0.879, 20.72], [10.299, 0.539, 20.242], [6.641, 3.416, 21.146], [8.914, 4.752, 22.856], [8.758, 2.725, 19.827], [8.923, 7.474, 23.049], [8.923, 0.752, 24.435], [5.422, 10.0, 22.851], [0.692, 1.23, 17.168], [6.433, 3.272, 18.564], [5.385, 9.908, 20.711], [6.312, 0.961, 19.782], [1.924, 6.0, 24.437], [9.578, 0.647, 15.449], [0.544, 6.128, 20.754], [8.913, 10.001, 22.85], [9.198, 5.341, 15.002], [7.172, 4.708, 24.818], [5.423, 4.752, 22.855], [5.425, 0.751, 24.436], [9.32, 5.218, 18.877], [10.038, 7.015, 15.681], [9.002, 7.803, 19.723], [3.674, 1.896, 24.862], [0.175, 3.337, 23.337], [3.65, 7.967, 18.712], [1.886, 4.722, 20.731], [1.921, 4.748, 22.854], [0.303, 8.88, 21.298], [3.676, 8.586, 23.334], [1.925, 2.222, 23.045], [5.424, 7.473, 23.051], [1.921, 9.997, 22.849], [4.982, 10.019, 16.013], [8.988, 9.53, 20.706], [0.172, 9.956, 24.802], [0.175, 7.148, 24.862], [3.27, 5.282, 15.397], [7.004, 0.128, 16.303], [0.174, 8.585, 23.332], [0.521, 3.22, 21.12], [7.174, 3.342, 23.339], [0.293, 6.988, 19.003], [7.175, 7.15, 24.865], [3.675, 3.337, 23.336], [8.05, 9.961, 18.707], [8.091, 10.19, 14.591], [0.176, 1.897, 24.861], [8.922, 6.002, 24.44], [5.426, 2.224, 23.05], [2.714, 6.014, 19.248], [7.007, 1.457, 17.95], [5.425, 6.001, 24.44], [8.924, 2.225, 23.048], [0.173, 4.706, 24.808], [3.595, 8.785, 20.931], [2.922, 1.44, 17.386], [3.639, 3.664, 21.194], [1.924, 7.471, 23.047], [3.118, 0.584, 15.448], [7.173, 8.591, 23.336], [4.129, 6.616, 17.292], [5.565, 8.577, 19.117], [2.561, 0.253, 14.235], [0.141, 2.26, 19.244], [8.66, 8.384, 15.037], [5.958, 4.031, 12.069], [1.245, 3.913, 18.81], [3.338, 0.514, 13.13], [7.826, 4.584, 19.949], [9.698, 7.966, 17.41], [6.02, 8.294, 16.279], [9.009, 1.836, 17.46], [7.382, 6.473, 17.468], [1.34, 10.143, 14.085], [1.679, 8.587, 19.157], [4.844, 6.754, 15.127], [5.002, 1.205, 17.244], [7.583, 8.186, 17.972], [7.815, 4.313, 13.908], [0.963, 6.137, 17.147], [10.092, 9.798, 10.657], [9.934, 1.212, 16.609], [9.216, 3.555, 12.53], [2.281, 3.124, 16.421], [6.769, 6.062, 20.173], [8.449, 0.122, 12.665], [2.728, 4.845, 17.286], [3.586, 9.592, 17.551], [6.108, 5.337, 15.17]]}, "structure_after_r2SCAN": {"cell_angstrom": [10.5, 10.5, 30.0], "elements": "O Si O O O O O O O O O O O Si Si Si O O Si Si O O O O Si Si O Si Si O Si O Si O O O O Si O Si Si O O O Si O O O O O Si O O O O O O O Si O Si O Si O O Si Si Si Si O O O Hf O O Hf Hf O O O O O O O O O O O O Hf O O O Hf O Hf O O O O O O Hf O Hf O O Hf Hf Hf O O Hf O O O Hf Hf O O O O Hf O Hf Hf O Hf O Hf O Hf O O Hf Hf O O O Hf O O O Hf O O B U O O O O U O O O O O O U O U U O O B O O O O U O O", "tags": "01100111000100001100110111110001100100111000001010010110000111100011001111121122222111212221111211212221112211212222112211212122112221122211121211111111111111111111111111111", "positions_angstrom": [[9.02, 7.674, 6.016], [10.031, 8.195, 10.974], [3.238, 7.288, 10.519], [6.569, 7.898, 8.626], [5.704, 0.952, 7.668], [2.25, 8.479, 12.479], [7.354, 5.87, 12.649], [2.465, 1.944, 9.409], [7.184, 9.766, 6.079], [5.627, 4.313, 5.45], [6.888, 3.154, 7.335], [3.692, 8.167, 14.876], [9.786, 10.264, 5.976], [10.114, 6.482, 6.355], [3.222, 9.884, 6.297], [6.782, 3.162, 5.707], [10.188, 8.21, 12.593], [0.869, 7.774, 14.768], [4.653, 4.762, 6.716], [9.652, 3.538, 5.991], [5.735, 6.079, 10.369], [0.642, 7.166, 10.376], [3.261, 10.345, 7.849], [5.711, 2.718, 9.728], [4.717, 0.129, 12.616], [2.016, 6.485, 9.795], [2.262, 9.827, 10.138], [0.998, 8.698, 13.464], [9.175, 4.836, 8.613], [6.327, 1.685, 5.216], [5.993, 0.391, 6.144], [9.09, 1.754, 10.593], [3.074, 8.784, 11.13], [0.166, 2.249, 5.85], [3.303, 5.57, 6.292], [0.93, 2.919, 11.283], [5.41, 5.811, 7.682], [2.508, 6.942, 6.709], [7.459, 10.115, 10.155], [5.114, 2.817, 11.226], [7.786, 8.756, 9.325], [2.224, 7.022, 8.301], [3.272, 8.268, 6.216], [9.987, 6.098, 7.947], [8.67, 9.215, 6.507], [1.891, 0.118, 5.675], [8.583, 7.743, 10.356], [4.352, 3.371, 7.553], [5.433, 1.436, 11.974], [10.084, 5.055, 5.544], [0.534, 0.724, 6.379], [9.684, 4.306, 10.033], [1.067, 7.062, 5.997], [4.514, 9.448, 11.51], [5.552, 10.143, 13.928], [8.748, 9.251, 8.129], [8.274, 3.358, 5.135], [9.363, 3.619, 7.574], [5.638, 2.512, 8.141], [3.579, 3.276, 11.28], [8.704, 0.242, 11.047], [7.4, 2.555, 14.537], [9.825, 3.107, 11.111], [4.597, 10.316, 5.576], [0.81, 0.624, 8.008], [6.348, 6.304, 8.882], [2.232, 3.253, 10.383], [5.872, 5.717, 11.921], [2.168, 0.381, 8.898], [7.698, 5.417, 8.877], [4.811, 6.434, 12.874], [2.092, 4.834, 9.847], [1.427, 9.773, 20.495], [6.674, 8.704, 21.111], [3.368, 2.94, 18.272], [1.443, 0.498, 24.263], [4.519, 2.366, 19.906], [1.574, 0.923, 19.152], [3.192, 6.897, 24.695], [3.192, 9.704, 24.636], [6.691, 9.706, 24.643], [6.694, 1.647, 24.694], [3.193, 4.454, 24.641], [3.552, 0.658, 20.512], [9.878, 0.26, 20.102], [6.194, 3.319, 20.95], [8.433, 4.501, 22.687], [8.279, 2.32, 19.613], [8.442, 7.222, 22.88], [8.442, 0.5, 24.266], [4.941, 9.749, 22.682], [0.466, 0.982, 16.996], [6.114, 3.034, 18.415], [4.954, 9.684, 20.572], [5.996, 0.762, 19.848], [1.443, 5.748, 24.268], [9.355, 0.443, 15.284], [0.04, 5.819, 20.552], [8.432, 9.749, 22.682], [9.02, 5.269, 14.851], [6.691, 4.456, 24.649], [4.942, 4.5, 22.686], [4.944, 0.499, 24.267], [8.856, 4.876, 18.638], [9.702, 7.037, 15.489], [8.593, 7.479, 19.629], [3.193, 1.645, 24.693], [-0.306, 3.085, 23.168], [3.187, 7.799, 18.539], [1.441, 4.48, 20.568], [1.44, 4.496, 22.685], [-0.162, 8.6, 21.123], [3.195, 8.334, 23.165], [1.444, 1.97, 22.876], [4.943, 7.222, 22.882], [1.44, 9.745, 22.68], [4.744, 9.885, 15.982], [8.511, 9.26, 20.558], [-0.309, 9.704, 24.633], [-0.306, 6.897, 24.693], [2.924, 5.225, 15.234], [6.691, 0.134, 16.166], [-0.307, 8.334, 23.164], [0.03, 2.991, 20.946], [6.693, 3.09, 23.17], [-0.08, 6.751, 18.83], [6.694, 6.898, 24.696], [3.194, 3.085, 23.167], [7.571, 9.605, 18.63], [7.777, 10.134, 14.453], [-0.305, 1.645, 24.692], [8.442, 5.751, 24.271], [4.945, 1.972, 22.882], [2.222, 5.828, 19.077], [6.771, 1.156, 17.978], [4.944, 5.75, 24.271], [8.443, 1.973, 22.879], [-0.308, 4.455, 24.639], [3.115, 8.564, 20.746], [2.588, 1.211, 17.305], [3.183, 3.4, 20.999], [1.443, 7.219, 22.878], [3.026, 0.557, 15.325], [6.692, 8.339, 23.168], [3.823, 6.371, 17.21], [5.072, 8.382, 18.973], [2.433, 0.317, 14.1], [-0.272, 1.99, 19.114], [8.32, 8.297, 14.779], [5.886, 4.024, 12.038], [0.85, 3.644, 18.645], [3.206, 0.592, 13.003], [7.432, 4.309, 19.753], [9.223, 7.654, 17.299], [5.746, 8.155, 16.288], [8.772, 1.549, 17.321], [7.04, 6.139, 17.054], [1.2, 10.249, 13.957], [1.202, 8.374, 18.968], [4.612, 6.553, 15.06], [4.692, 0.867, 17.445], [7.089, 7.664, 18.027], [7.654, 4.207, 13.828], [0.621, 5.929, 16.957], [10.018, 9.81, 10.664], [9.708, 0.967, 16.451], [9.13, 3.539, 12.497], [1.96, 2.974, 16.233], [6.411, 5.934, 19.544], [8.266, 0.138, 12.585], [2.34, 4.653, 17.108], [3.12, 9.418, 17.378], [5.784, 5.043, 14.995]]}, "run_times": ["melt and quench of 2 cells with the learned potential PET-MAD, 64 runs (173 atoms): 2,401 to 6,276 s each on 4 vCPUs (AMD EPYC, Intel Xeon).", "r²SCAN relaxation, 126 runs (173 atoms): 574 to 7,458 s each on 16 vCPUs (AMD EPYC, Intel Xeon).", "HSE06 single point, 4 runs (173 atoms): 693 to 2,666 s each on 16 vCPUs (AMD EPYC, Intel Xeon)."]}